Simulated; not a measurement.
{"material": "amorphous CaHfO₃ on Si", "family": "amorphous insulators on silicon, germanium and other cubic channels", "design": {"channel": "Si", "host": "Hf", "guest": "Ca", "share": 0.5, "nitrogen": 0}, "what": "one cell of amorphous CaHfO₃", "formula": "Ca21Hf21O63", "method": "Quenched from the melt with the learned potential PET-MAD, which also gave the vibrations, and relaxed with its cell in r²SCAN (our DFT code). The gap with vibrations is from one snapshot, so its difference from the gap at rest is noisy. A gap is at Γ. It passes over one filled level for every 20 anions, and up to as many empty ones that are spread over fewer than ten atoms. The optical permittivity is from r²SCAN in VASP.", "check_against_measurements": {"summary": "This method failed its check, against internal photoemission from one group on 12 channels and photoemission from seven groups on silicon. Between channels, a change in the insulator's conduction edge over the channel's valence edge was 0.68 eV off (root mean square), where 0.5 was allowed and predicting no change gives 0.70. A change of insulator was 0.69 eV off for electrons, against 0.64, and 0.87 for holes, against 0.92. Without silica, both were about twice as far off as predicting no change. Against internal photoemission, the conduction edges of insulators other than silica lay 0.5 eV too low on silicon, on average, and 0.5 eV too high on germanium. Barriers for holes were 0.7 eV too high on average, and Al₂O₃'s and HfO₂'s on silicon 0.9 to 2.3 eV too high. Nine of the alloy channels weren't compared, SiGe among them. The channel's gap, which the barrier for electrons subtracts, is unchecked, as are the density, the permittivity and the bonds.", "properties": {}}, "caveats": ["By our own rule, a cell is partly crystallised if its cations' strongest Bragg peak is over half a perfect crystal's. Glassy ones have 0.15 to 0.4 of it, and some lie between.", "The hybrid's gaps of these glasses can miss those of real films by about 2 eV either way. Silica's is 9.9 eV against a measured 8.9 (Afanas'ev and Stesmans, 2000)."], "quench_ps": 13.8, "partly_crystallised": false, "density_g_cm3": 5.783, "optical_permittivity_zz": 3.357, "gap_ev": {"r2scan": 4.177, "hse06": 5.186, "dielectric_dependent_pbe0": 6.36, "dielectric_dependent_pbe0_with_vibrations": 6.183}, "cations": {"Ca": {"anions_around": 5.857, "median_bond_angstrom": 2.387}, "Hf": {"anions_around": 5.476, "median_bond_angstrom": 2.057}}, "largest_force_left_ev_angstrom": 0.019, "structure_from_learned_potential": {"lattice_angstrom": [[11.731, 0.0, 0.0], [0.0, 11.731, 0.0], [0.0, 0.0, 11.731]], "sites_fractional": [["O", 0.9714, 0.7729, 0.9855], ["Ca", 0.3476, 0.6703, 0.3898], ["Ca", 0.5287, 0.5483, 0.1819], ["Hf", 0.3085, 0.376, 0.1495], ["Ca", 0.9417, 0.9437, 0.9015], ["O", 0.378, 0.3431, 0.5182], ["O", 0.6885, 0.6869, 0.5388], ["Ca", 0.5815, 0.5351, 0.5104], ["O", 0.0776, 0.0061, 0.0542], ["O", 0.8984, 0.3311, 0.6931], ["Ca", 0.6036, 0.0542, 0.3355], ["O", 0.3829, 0.4746, 0.0313], ["O", 0.9481, 0.52, 0.8812], ["Ca", 0.6177, 0.7139, 0.9033], ["O", 0.9279, 0.3513, 0.043], ["O", 0.6559, 0.1496, 0.1612], ["O", 0.5203, 0.7194, 0.3051], ["O", 0.5708, 0.2324, 0.3798], ["O", 0.9417, 0.6157, 0.6615], ["Ca", 0.1566, 0.7965, 0.0319], ["O", 0.7514, 0.9046, 0.6566], ["O", 0.2492, 0.7623, 0.205], ["Ca", 0.7714, 0.4715, 0.7136], ["O", 0.1533, 0.4012, 0.569], ["O", 0.1428, 0.411, 0.1453], ["O", 0.0924, 0.0038, 0.2899], ["O", 0.1909, 0.6199, 0.6699], ["Hf", 0.2973, 0.468, 0.6157], ["O", 0.4862, 0.6958, 0.052], ["O", 0.1599, 0.8898, 0.6671], ["O", 0.2355, 0.0927, 0.5572], ["Hf", 0.96, 0.9793, 0.1797], ["Hf", 0.1214, 0.0518, 0.6772], ["Hf", 0.3614, 0.6311, 0.9566], ["O", 0.1641, 0.7539, 0.4558], ["O", 0.6928, 0.8984, 0.4095], ["O", 0.5257, 0.8867, 0.763], ["O", 0.9421, 0.8027, 0.5199], ["Hf", 0.8865, 0.7107, 0.1336], ["O", 0.5018, 0.0389, 0.5057], ["Ca", 0.4818, 0.171, 0.0467], ["Hf", 0.9034, 0.6808, 0.8558], ["O", 0.2809, 0.2402, 0.0392], ["O", 0.1207, 0.3489, 0.8908], ["O", 0.5981, 0.9208, 0.1862], ["O", 0.3079, 0.7921, 0.9045], ["Hf", 0.4364, 0.3439, 0.3605], ["Ca", 0.8538, 0.9644, 0.4864], ["O", 0.1824, 0.6042, 0.9761], ["Hf", 0.6624, 0.978, 0.7987], ["Hf", 0.0794, 0.7427, 0.6147], ["Ca", 0.2353, 0.0903, 0.1745], ["O", 0.7094, 0.133, 0.7414], ["O", 0.965, 0.8067, 0.7552], ["Hf", 0.3482, 0.9795, 0.4925], ["Hf", 0.6557, 0.3118, 0.2396], ["O", 0.5817, 0.4447, 0.3417], ["Ca", 0.0073, 0.1943, 0.9672], ["O", 0.4453, 0.2321, 0.8682], ["O", 0.31, 0.9452, 0.3329], ["Hf", 0.8646, 0.1734, 0.6787], ["Hf", 0.2815, 0.264, 0.8667], ["O", 0.8655, 0.0679, 0.0517], ["O", 0.0376, 0.2739, 0.3567], ["O", 0.9799, 0.0964, 0.7892], ["Hf", 0.7061, 0.0037, 0.0711], ["Ca", 0.3816, 0.9713, 0.8891], ["O", 0.3887, 0.829, 0.5439], ["O", 0.6122, 0.4014, 0.6429], ["Ca", 0.3559, 0.734, 0.7046], ["O", 0.9605, 0.5584, 0.1177], ["O", 0.4603, 0.6107, 0.8235], ["Ca", 0.1923, 0.2554, 0.4564], ["Ca", 0.5198, 0.4092, 0.8183], ["Hf", 0.8173, 0.7441, 0.6241], ["Ca", 0.4185, 0.8492, 0.1649], ["Ca", 0.9712, 0.4053, 0.2377], ["Ca", 0.5785, 0.8542, 0.5615], ["O", 0.6951, 0.4392, 0.1316], ["O", 0.4012, 0.587, 0.551], ["O", 0.0145, 0.8095, 0.2122], ["Hf", 0.8983, 0.1989, 0.3975], ["Ca", 0.047, 0.4536, 0.7154], ["O", 0.3694, 0.0082, 0.0722], ["O", 0.8083, 0.8754, 0.1577], ["Hf", 0.077, 0.4754, 0.0021], ["O", 0.3029, 0.2528, 0.2898], ["O", 0.3579, 0.4851, 0.2846], ["O", 0.7732, 0.6665, 0.2509], ["O", 0.8695, 0.06, 0.3104], ["Ca", 0.5928, 0.2206, 0.5792], ["O", 0.5892, 0.0376, 0.9485], ["O", 0.7849, 0.647, 0.9982], ["O", 0.7813, 0.1664, 0.5238], ["O", 0.7541, 0.674, 0.7737], ["Hf", 0.1556, 0.8451, 0.3146], ["O", 0.3225, 0.4018, 0.7674], ["O", 0.8127, 0.313, 0.3113], ["Hf", 0.8039, 0.4671, 0.0078], ["Hf", 0.6692, 0.7942, 0.2831], ["O", 0.7022, 0.4341, 0.8838], ["O", 0.2231, 0.1148, 0.8027], ["O", 0.9905, 0.1066, 0.5638], ["O", 0.4861, 0.3207, 0.1764], ["O", 0.7523, 0.8964, 0.9169]]}, "structure_after_r2scan": {"lattice_angstrom": [[11.778, -0.153, 0.156], [-0.153, 11.631, -0.258], [0.156, -0.258, 11.744]], "sites_fractional": [["O", 0.9702, 0.7726, 0.9837], ["Ca", 0.3488, 0.6725, 0.4055], ["Ca", 0.533, 0.5538, 0.187], ["Hf", 0.3055, 0.3836, 0.1536], ["Ca", 0.9403, 0.9415, 0.8993], ["O", 0.3773, 0.3394, 0.5188], ["O", 0.6864, 0.6887, 0.5451], ["Ca", 0.5816, 0.5319, 0.5209], ["O", 0.0801, 0.0048, 0.0517], ["O", 0.8957, 0.3251, 0.6792], ["Ca", 0.6346, 0.0657, 0.3464], ["O", 0.3851, 0.4782, 0.0351], ["O", 0.9511, 0.5152, 0.8817], ["Ca", 0.624, 0.7158, 0.9086], ["O", 0.9279, 0.348, 0.043], ["O", 0.6614, 0.1577, 0.1612], ["O", 0.5131, 0.7312, 0.309], ["O", 0.5655, 0.2375, 0.3795], ["O", 0.943, 0.6086, 0.6616], ["Ca", 0.1583, 0.8021, 0.0193], ["O", 0.7594, 0.9068, 0.657], ["O", 0.2413, 0.7701, 0.1869], ["Ca", 0.7705, 0.4634, 0.7131], ["O", 0.1565, 0.3896, 0.575], ["O", 0.1425, 0.4216, 0.1453], ["O", 0.0925, 0.0036, 0.2891], ["O", 0.191, 0.6188, 0.6663], ["Hf", 0.2992, 0.4621, 0.6214], ["O", 0.4911, 0.703, 0.0581], ["O", 0.153, 0.8919, 0.6604], ["O", 0.2375, 0.0933, 0.557], ["Hf", 0.961, 0.9784, 0.1778], ["Hf", 0.1169, 0.0537, 0.6729], ["Hf", 0.3666, 0.635, 0.9631], ["O", 0.1627, 0.7477, 0.4474], ["O", 0.7011, 0.8964, 0.4082], ["O", 0.5273, 0.8884, 0.7585], ["O", 0.9437, 0.7902, 0.5186], ["Hf", 0.8809, 0.7105, 0.1308], ["O", 0.5053, 0.0375, 0.5027], ["Ca", 0.484, 0.1753, 0.0487], ["Hf", 0.9047, 0.6746, 0.8524], ["O", 0.2766, 0.2433, 0.0404], ["O", 0.1217, 0.3476, 0.8914], ["O", 0.5985, 0.933, 0.1908], ["O", 0.3176, 0.7928, 0.9036], ["Hf", 0.4336, 0.3457, 0.3592], ["Ca", 0.868, 0.9537, 0.4759], ["O", 0.1869, 0.6052, 0.9719], ["Hf", 0.6638, 0.979, 0.7995], ["Hf", 0.0804, 0.7363, 0.6099], ["Ca", 0.2312, 0.0947, 0.169], ["O", 0.704, 0.135, 0.7427], ["O", 0.9639, 0.8035, 0.7542], ["Hf", 0.3506, 0.9773, 0.4951], ["Hf", 0.6563, 0.3197, 0.2428], ["O", 0.5796, 0.4526, 0.3451], ["Ca", 0.0102, 0.1922, 0.9663], ["O", 0.4417, 0.223, 0.867], ["O", 0.308, 0.9377, 0.3383], ["Hf", 0.859, 0.1653, 0.6738], ["Hf", 0.2804, 0.263, 0.8687], ["O", 0.8698, 0.0676, 0.0523], ["O", 0.0352, 0.2791, 0.3536], ["O", 0.9713, 0.0951, 0.7841], ["Hf", 0.7073, 0.0081, 0.0715], ["Ca", 0.3888, 0.9756, 0.89], ["O", 0.3878, 0.8287, 0.5488], ["O", 0.6088, 0.3988, 0.6477], ["Ca", 0.3643, 0.7308, 0.7098], ["O", 0.9568, 0.5591, 0.1178], ["O", 0.4668, 0.6089, 0.8302], ["Ca", 0.1864, 0.2462, 0.4518], ["Ca", 0.5201, 0.4067, 0.8252], ["Hf", 0.8176, 0.7426, 0.6281], ["Ca", 0.4163, 0.8594, 0.1716], ["Ca", 0.9681, 0.4072, 0.2366], ["Ca", 0.5817, 0.8559, 0.5576], ["O", 0.6992, 0.4405, 0.1336], ["O", 0.4044, 0.5855, 0.5607], ["O", 0.0051, 0.8096, 0.2168], ["Hf", 0.8957, 0.2042, 0.401], ["Ca", 0.0445, 0.4493, 0.7135], ["O", 0.37, 0.0122, 0.0737], ["O", 0.8055, 0.8768, 0.1531], ["Hf", 0.0786, 0.4784, 0.0024], ["O", 0.2976, 0.2575, 0.2859], ["O", 0.3579, 0.4904, 0.2917], ["O", 0.7548, 0.666, 0.2367], ["O", 0.8682, 0.0642, 0.3075], ["Ca", 0.5846, 0.2183, 0.5806], ["O", 0.5918, 0.0396, 0.9516], ["O", 0.7856, 0.6414, 0.9936], ["O", 0.7734, 0.1525, 0.5197], ["O", 0.7553, 0.6663, 0.7737], ["Hf", 0.1531, 0.8422, 0.3095], ["O", 0.3264, 0.3987, 0.7703], ["O", 0.8087, 0.3156, 0.3211], ["Hf", 0.8064, 0.461, 0.0058], ["Hf", 0.6629, 0.8014, 0.2755], ["O", 0.7053, 0.4211, 0.884], ["O", 0.2128, 0.1157, 0.803], ["O", 0.9897, 0.1055, 0.5563], ["O", 0.4869, 0.3269, 0.1777], ["O", 0.7499, 0.8954, 0.9149]]}, "run_times": ["r²SCAN and HSE06 on the channel's crystal in our DFT code (8 atoms): 26 s on 16 vCPUs (Intel Xeon).", "melt, quench and vibrations of the glass with PET-MAD, 6 runs (105 atoms): 2,150 to 2,675 s each on 4 vCPUs (AMD EPYC).", "r²SCAN relaxation of the glass in our DFT code, 6 runs (105 atoms): 153 to 1,442 s each on 16 vCPUs (AMD EPYC, Intel Xeon).", "levels of the glass in our DFT code, once with HSE06 and twice with dielectric-dependent PBE0, 6 runs (105 atoms): 426 to 1,017 s each on 16 vCPUs (AMD EPYC, Intel Xeon).", "melt and quench of the insulator on the channel with PET-MAD, 10 runs (219 atoms): 526 to 1,757 s each on 16 vCPUs (AMD EPYC, Intel Xeon).", "r²SCAN relaxation of the stack in our DFT code, 10 runs (219 atoms): 156 to 546 s each on 16 vCPUs (AMD EPYC, Intel Xeon)."]}